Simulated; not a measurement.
{"formula": "LaAu5Ga3", "space_group": "Cmcm", "property": "optical response and colour of a metal", "method": {"name": "r²SCAN", "program": "dft", "known_error": "In our tests on 21 metals, its reflectance near 633 nm missed the measured one by 4 percentage points in the median, but by 19 to 28 in copper, TiN and AuAl₂, and in an earlier test by 38 in VN."}, "notes": ["The spectrum is that of independent particles, without local fields or spin–orbit coupling. The free electrons' damping isn't calculated, but taken as 0.1 eV. The transitions between bands are smeared by 0.1 eV, and their lifetimes, which would smooth peaks and dips, are left out.", "A reflectance is a flat surface's at normal incidence, and the colour is that of its mirror reflection in daylight. They and ε are means over polarisations. The film is free-standing and has that mean ε, and the sunlight is AM1.5G. The sphere is far smaller than the wavelength, and a value for a range is a mean over photon energy.", "r²SCAN puts the filled d bands of Au too high, so any transitions from them begin too low, in a true metal by some tenths of an eV. r²SCAN misplaces the f levels of La, so the transitions from or to them are unreliable.", "The lowest plasmon is taken as the first energy at which ε₁ rises through zero with an ε₂ under 2, or under 5 if that zero is sharp. The strongest peak of energy loss can lie far higher. Over 8 eV ε₁ often grazes zero, so the plasmon can be many eV wide, and another zero could have counted. Its energy hasn't been tested against measurement."], "structure": {"cell": {"a": 3.994, "b": 13.31, "c": 13.697}, "sites": [["La", "4c", 0, 0.1783, 0.25], ["Au", "4a", 0, 0, 0], ["Au", "8f", 0, 0.1979, 0.5983], ["Au", "8f", 0, 0.5073, 0.6507], ["Ga", "4c", 0, 0.9088, 0.25], ["Ga", "8f", 0, 0.3666, 0.5198]], "relaxed_in": "r²SCAN", "starting_structure": "a calculated one from the Alexandria database"}, "values": {"unscreened_plasma_energy_of_free_electrons_eV": 4.01, "least_unscreened_plasma_energy_over_polarisations_eV": 3.41, "polarisation_of_plasmon_and_onset": "along a", "lowest_plasmon_eV": 11.35, "interband_onset_eV": null, "reflectance_percent": {"450 nm": 55, "550 nm": 58, "633 nm": 63, "650 nm": 64}, "permittivity_at_633_nm": {"ε1": -8.5, "ε2": 19}, "interband_ε2": {"0.5 eV": 71, "0.75 eV": 58, "1 eV": 54, "1.25 eV": 42, "1.5 eV": 32, "2 eV": 18, "3 eV": 13, "5 eV": 5.4}, "plasmonic_quality_−ε1/ε2_at_633_nm": 0.44, "colour_CIELAB": {"L*": 81, "a*": 2, "b*": 3, "C*": 4}, "sunlight_absorbed_by_an_opaque_piece_percent": 35, "daylight_through_a_10_nm_film_percent": 25, "width_of_hyperbolic_range_eV": 0.0, "absorption_of_a_small_sphere_in_water_um2_per_um3": {"400 to 700 nm": 17, "700 to 1350 nm": 3.9}, "mean_interband_ε2_from_800_to_2500_nm": 50}, "ground_state": {"method": "r²SCAN", "program": "dft", "energy_above_hull_meV_per_atom": 50, "magnetic_order": "none"}, "notes_on_the_results": {"notes": ["The free electrons' plasma energy is 4.01 eV (4.9 along a, 3.5 along b and 3.4 along c). The plasmon is given for light polarised along a, where the crystal conducts best. With the transitions between bands, the lowest plasmon lies at 11.35 eV, where that polarisation's ε₁ rises through zero and ε₂, with the free electrons' part, is 1.5.", "For light polarised along a, the ε₂ of the transitions between bands is already over 1 at 0.3 eV, the lowest energy that is looked at, so no onset is given. A clear window, in which it stays under 1 just above the plasmon, is looked for only where the plasmon lies under 5 eV.", "At 633 nm, depending on the polarisation, it reflects 60% along a, 63% along b and 65% along c, a contrast of 5 points.", "The absorption of a small sphere of it in water has no strong, clear peak between 0.5 and 5 eV, but rises to 97 μm² per μm³ by 5 eV. The sphere's plasmon needs ε₁ near −3.5 and a small ε₂.", "From 0.65 eV to 1.04 eV, ε₁ is negative for one polarisation and positive for another. But to count as hyperbolic it has to be larger in size than ε₂ in both, and no such range is 0.05 eV wide. Within that stretch it comes nearest at 0.80 eV, where ε is −17 + 57i along a, −2.5 + 56i along b and 2.7 + 68i along c."]}, "run_times": {"this_property": ["r²SCAN single point with independent-particle optics (18 atoms, 192 k-points, 276 bands, k·p interpolation between the k-points): 2.9 min on 16 vCPUs (Intel Xeon)."]}}